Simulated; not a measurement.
{"formula": "Na6Fe2(CO3)4(SO4)", "space_group": "Fddd", "property": "refractive index and optical absorption", "method": {"name": "r²SCAN+U by independent particles, moved to HSE06's gap, without excitons, local fields, phonons or spin–orbit coupling", "program": "dft", "known_error": "We have no test on magnets, and in our tests on 54 other crystals with direct gaps over 1.2 eV, it missed the refractive index measured below the gap by 3% on average."}, "notes": ["In a magnet one shift for all transitions is crude, and those within an ion's own shell, which colour many such crystals, are missing.", "The onsets share the error of HSE06's gap. In our tests on 44 magnetic insulators of 3d metals, HSE06 missed the measured gap, mostly an edge of absorption, by 0.7 eV on average, and was usually too wide.", "Coordinates of k are in the reciprocal axes of the conventional cell.", "The remaining notes are on the crystal's structure and ground state.", "In our tests on oxides, the gap in r²SCAN with a U missed measured ones by 0.5 eV on average, and was about as often too wide as too narrow.", "r²SCAN+U can choose the wrong magnetic order, or give one to a crystal that really has none.", "With a U, an order of the d orbitals can distort a crystal far more than it really does."], "values": {"refractive_index_at_long_wavelengths": 1.6, "electronic_permittivity": 2.56, "refractive_index_at_589_nm": 1.62, "refractive_index_at_589_nm_by_polarisation": {"along a": 1.62, "along b": 1.61, "along c": 1.62}, "birefringence_at_long_wavelengths": 0.006, "birefringence_at_589_nm": 0.007, "abbe_number": 50, "onset_of_direct_absorption_at_1_per_μm_eV": 5.14, "onset_above_band_gap_eV": 1.01, "onset_of_direct_absorption_at_10_per_μm_eV": 6.81, "direct_absorption_at_589_nm_per_μm": 0, "efficiency_of_an_ideal_solar_cell_0.5_μm_thick_by_direct_absorption_percent": 0.0}, "measured": ["Measured on Na6Fe2SO4(CO3)4 (Fd-3): refractive index 1.55 (at 589 nm, only one index listed)."], "structure": {"origin_choice": 2, "cell": {"a": 13.797, "b": 13.896, "c": 13.998}, "sites": [["Na", "16e", 0.4087, 0.125, 0.125], ["Na", "16f", 0.125, 0.4093, 0.125], ["Na", "16g", 0.125, 0.125, 0.4106], ["Fe", "16c", 0, 0, 0], ["C", "32h", 0.0309, 0.0302, 0.221], ["S", "8b", 0.125, 0.125, 0.625], ["O", "32h", 0.0188, 0.0991, 0.2811], ["O", "32h", 0.0292, 0.2679, 0.4022], ["O", "32h", 0.0628, 0.0633, 0.5637], ["O", "32h", 0.1022, 0.2792, 0.018]], "relaxed_in": "r²SCAN+U (U = 2.5 eV on Fe)", "starting_structure": "a calculated one from the Materials Project"}, "ground_state": {"method": "r²SCAN+U", "program": "dft", "energy_above_hull_meV_per_atom": 0, "magnetic_order": "antiferromagnetic"}, "notes_on_the_results": {"notes": ["Every transition is moved up by 0.73 eV, which makes the least direct gap 4.13 eV, as in HSE06. That is also its band gap.", "The transition across r²SCAN+U's least direct gap, at the zone-boundary point k = (1, 0, 0), is forbidden or nearly so: its Kane energy 2|p|²/m is under 0.01 eV. No transition at that point up to 3.0 eV higher has a mean Kane energy of 1 eV.", "Direct absorption that is under 1 per μm, but can still matter in a thick piece, begins at the least direct gap of 4.13 eV.", "Some polarisation reaches 1 per μm at 5.11 eV, and at 5.20 eV all of them do, a spread of 0.10 eV. By axis, it is first reached at 5.20 eV along a, 5.18 eV along b and 5.11 eV along c.", "Up to 11 eV, the mean ε₂, smoothed by 0.1 eV, has peaks of 0.34 at 5.4 eV, 2.7 at 8.8 eV and 1.7 at 10.0 eV.", "The remaining notes are on the crystal's structure and ground state.", "The crystal's relaxation began in space group Fd-3 with 58 atoms in the primitive cell, and didn't keep that symmetry."]}, "run_times": {"this_property": ["HSE06 single point with band energies (58 atoms, 2×2×2 k-mesh, bands at 1 k-point, spin-polarised): 69 s on 32 vCPUs (AMD EPYC).", "r²SCAN+U single point with independent-particle optics (58 atoms, 4×4×4 k-mesh, 377 bands, k·p interpolation between the k-points, spin-polarised): 3.7 min on 16 vCPUs (AMD EPYC).", "r²SCAN+U single point with independent-particle optics (58 atoms, 4×4×4 k-mesh, 1 k-point for the optics, 105 empty bands, spin-polarised): 5.2 min on 16 vCPUs (AMD EPYC).", "Together these used 3.0 vCPU-hours."]}}